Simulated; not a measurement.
{"material": "amorphous Ti₃₂Zr₂₆W₂₄B₁₈", "nominal_atomic_percent": {"B": 18.0, "Ti": 32.0, "W": 24.0, "Zr": 26.0}, "how_its_cells_were_made": "The learned potential PET-MAD-S 1.6 cooled 6 melts of about 100 atoms (starting temperature 4400 to 4500 K) at 120 K/ps, with its pressure corrected to DFT's, to 45% of their starting temperature, and then to 300 K in a few ps. VASP, in r²SCAN at one k-point, without spin, then relaxed each glass's atoms and volume at 0 K. So fast a quench leaves more disorder than a real glass has, and the composition may really crystallise or unmix.", "cell": "Number 2 of 6. One cell's values scatter about the glass's.", "atoms_in_the_cell": {"B": 18, "Ti": 32, "W": 24, "Zr": 26}, "structure": {"method": "A learned potential's quench, relaxed in r²SCAN by VASP.", "cubic_cell_side_angstrom": 11.801, "positions_angstrom": {"B": [[7.23, 2.11, 6.47], [10.63, 7.41, 6.96], [0.38, 11.75, 10.46], [6.1, 2.44, 9.59], [5.59, 4.96, 5.34], [7.32, 5.97, 8.74], [6.52, 11.65, 3.5], [2.0, 7.86, 10.33], [6.27, 3.84, 3.99], [0.73, 1.3, 5.8], [1.88, 2.89, 9.13], [1.88, 3.99, 7.81], [5.0, 10.73, 6.64], [10.16, 3.32, 10.72], [0.31, 1.51, 1.71], [9.29, 3.09, 9.11], [2.92, 5.56, 1.96], [7.57, 5.6, 1.73]], "Ti": [[8.99, 4.28, 3.09], [9.39, 11.06, 7.93], [9.09, 5.29, 9.95], [2.5, 2.52, 4.41], [0.37, 3.62, 5.98], [4.26, 7.53, 10.49], [7.66, 1.06, 8.64], [9.82, 5.19, 7.5], [9.96, 1.01, 10.25], [11.61, 3.67, 8.83], [5.88, 9.78, 0.05], [6.77, 3.62, 1.53], [11.7, 5.1, 11.31], [0.44, 8.99, 0.04], [2.69, 0.73, 9.54], [5.15, 0.97, 7.8], [10.78, 11.69, 0.94], [4.53, 0.3, 4.88], [8.97, 9.64, 0.69], [3.13, 4.59, 6.05], [7.88, 4.18, 5.56], [2.42, 7.89, 7.79], [0.73, 6.0, 7.1], [7.21, 3.7, 8.11], [4.19, 6.95, 5.33], [1.75, 8.96, 2.27], [4.57, 10.36, 9.23], [1.77, 11.52, 0.51], [7.89, 10.63, 10.23], [10.7, 9.59, 2.88], [0.21, 0.67, 8.22], [10.14, 7.43, 11.43]], "W": [[7.91, 2.68, 10.85], [2.48, 2.01, 7.04], [4.17, 4.64, 3.51], [3.19, 9.56, 11.64], [1.62, 9.97, 9.55], [3.3, 9.38, 4.7], [2.45, 1.68, 2.01], [4.8, 8.57, 7.33], [9.96, 2.39, 1.09], [8.85, 7.3, 2.6], [9.23, 4.86, 0.58], [0.04, 7.23, 9.43], [10.75, 10.12, 10.05], [11.58, 9.36, 7.62], [4.98, 5.74, 1.02], [5.2, 2.79, 5.74], [4.11, 3.15, 8.8], [7.23, 0.01, 5.85], [1.94, 6.73, 0.49], [7.63, 1.93, 4.01], [7.01, 9.93, 7.61], [6.45, 7.96, 9.32], [8.92, 11.5, 3.4], [7.33, 9.52, 2.48]], "Zr": [[0.69, 4.01, 2.21], [1.82, 6.29, 4.02], [10.34, 5.97, 4.94], [6.01, 9.4, 4.73], [7.3, 7.28, 0.12], [5.09, 2.0, 2.71], [5.9, 4.74, 10.5], [4.98, 5.69, 7.83], [2.39, 5.36, 9.71], [7.55, 0.51, 1.1], [9.09, 8.14, 8.79], [3.3, 3.67, 0.31], [4.35, 10.93, 2.23], [1.43, 11.52, 3.69], [0.55, 8.58, 5.13], [4.29, 7.88, 2.25], [0.64, 2.25, 11.22], [2.46, 10.95, 6.92], [10.88, 11.31, 5.6], [6.57, 6.36, 3.59], [11.36, 6.8, 2.1], [10.89, 1.87, 3.81], [9.66, 2.17, 6.78], [9.11, 9.04, 5.53], [5.08, 1.03, 11.22], [7.35, 6.87, 6.52]]}}, "density": {"method": "The volume that VASP's r²SCAN gave after the learned potential's quench.", "known_error": "Against 31 measured amorphous metals it was 3% high on average, and its root-mean-square error in a change was 9%.", "g_per_cm3": 8.6}, "resistivity": {"method": "Calculated by the Kubo–Greenwood formula, in r²SCAN without spin, by our plane-wave PAW DFT code, at 500 eV on a shifted 3×3×3 mesh. The formula's delta function is broadened to a half-width of 0.1 eV at 1/e of its height. The conductivity is averaged over the axes. The structure is VASP's relaxed one, with no thermal motion, so the temperature enters only by the Fermi function. Spin–orbit coupling, localisation beyond the cell, and a real sample's impurities, voids and surfaces are left out.", "known_error": "It narrowly missed our bar on 93 measured amorphous metals with under 40% of Mn, Fe and Co. It was about 10% low on average, and the root-mean-square error of the logarithm was 26% (32% among films), against 53% for one constant. By a split made afterwards, the 71 that are based on transition metals give 21% against 28%, with 83% of clearly different pairs in the right order, where our bar is 85%. All ten that measure over 300 µΩ cm came out at 0.4 to 0.7 of that. Only one of the 93 held nitrogen, and none was a boride or phosphide of an early transition metal.", "at_300_k_microohm_cm": 162.0, "at_other_broadenings_microohm_cm": {"0.05 eV": 171.0, "0.2 eV": 164.0, "0.4 eV": 161.0}, "notes_on_the_results": {"cautions": ["Among the checked alloys that were calculated at 100 to 200 µΩ cm, one constant did as well as this method (22%), so a small difference from another such alloy may not be real."]}}, "density_of_states": {"method": "Our sums over the same levels, in r²SCAN without spin, by our plane-wave PAW DFT code, each broadened by exp(−x²/s²) with s = 0.15 eV, and counting both spins.", "known_error": "It wasn't checked against measurements. A measured Sommerfeld coefficient is larger than the bare one, by the electrons' coupling to vibrations and spins.", "at_the_fermi_level_per_ev_and_atom": 0.86}, "run_times": ["r²SCAN ground state and Kubo–Greenwood sums in our DFT code (100 atoms): 231 s on 16 vCPUs (AMD EPYC)."]}